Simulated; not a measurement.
{"formula": "AuSiAs", "space_group": "C2", "property": "refractive index and optical absorption", "method": {"name": "r²SCAN by independent particles, moved to HSE06's gap, without excitons, local fields, phonons or spin–orbit coupling", "program": "dft", "known_error": "In our tests on 54 crystals with direct gaps over 1.2 eV, it missed the refractive index measured below the gap by 3% on average, while Abbe numbers were about a quarter too high, and absorption near the edge was often only half the measured."}, "notes": ["Local fields, which are strong in a molecule or a molecular ion, would lower the index most along its bonds, and can halve the birefringence. If p, d or f levels of Au form a band edge, spin–orbit coupling mixes them, which can brighten a weak or forbidden transition, though not one that parity forbids, and can shrink the spread between polarisations.", "Coordinates of k are in the reciprocal axes of the conventional cell."], "caution": "Some of these results are doubtful; see the notes after them.", "values": {"refractive_index_at_long_wavelengths": 4.25, "electronic_permittivity": 18.0, "refractive_index_at_589_nm": 4.94, "refractive_index_at_589_nm_by_polarisation": {"at 40° from a": 4.21, "along b": 4.98, "at 11° from c": 5.55}, "birefringence_at_long_wavelengths": 1.026, "birefringence_at_589_nm": 1.345, "abbe_number": null, "onset_of_direct_absorption_at_1_per_μm_eV": 1.16, "onset_above_band_gap_eV": 0.36, "onset_of_direct_absorption_at_10_per_μm_eV": 1.35, "direct_absorption_at_589_nm_per_μm": 25, "efficiency_of_an_ideal_solar_cell_0.5_μm_thick_by_direct_absorption_percent": 19.7}, "structure": {"cell": {"a": 7.409, "b": 6.152, "c": 6.238, "beta": 119.1}, "sites": [["Au", "4c", 0.2497, 0, 0.2624], ["Si", "4c", 0.1812, 0.8664, 0.5776], ["As", "4c", 0.1881, 0.618, 0.0882]], "relaxed_in": "r²SCAN", "starting_structure": "a guess, made by putting other elements into another crystal's structure, and relaxing or resizing it with learned potentials"}, "ground_state": {"method": "r²SCAN", "program": "dft", "energy_above_hull_meV_per_atom": 46, "magnetic_order": "none"}, "notes_on_the_results": {"notes": ["Every transition is moved up by 0.20 eV, which makes the least direct gap 1.15 eV, as in HSE06. The band gap in HSE06 is 0.80 eV, and without phonons nothing is absorbed between the two.", "The transition across r²SCAN's least direct gap, at a point near k = (0.42, 0, −0.4), is weak: its Kane energy 2|p|²/m is 0.17 eV, as a mean over polarisations. The first transition at that point whose mean Kane energy is 1 eV or more lies 1.39 eV higher.", "Some polarisation reaches 1 per μm at 1.15 eV, and at 1.24 eV all of them do, a spread of 0.10 eV. The first polarisation lies along b and the last at 41° from a, 90° apart.", "Up to 8 eV, the mean ε₂, smoothed, has peaks of 28 at 2.6 eV and 23 at 3.3 eV.", "Light of 589 nm lies above the direct gap, so the index there is the real part of a complex one, which we haven't tested and which can change fast with the wavelength. The mean index rises by 0.4981 from 656 to 486 nm, for an Abbe number of 7.9, which doesn't count, since the crystal absorbs at or near those wavelengths.", "Sunlight (AM1.5G) offers 54.5 mA/cm² above the band gap of 0.80 eV, of which a film 500 nm thick on a mirror, with no reflection at its front, absorbs 41.9 by direct transitions. With only the radiative loss of a perfect absorber with that gap, a film's efficiency would be 19.7%.", "The onsets share the error of HSE06's gap. In our tests on 27 semiconductors to which it gave under 1 eV, HSE06 missed the measured gap by 0.2 eV on average.", "The remaining notes are on the crystal's structure and ground state.", "The crystal lies 46 meV per atom above another structure of this formula, one from our own calculations in space group Cc.", "At its size, the gap in r²SCAN is typically 20 to 40% too narrow, by our tests, and can be under half the real one."]}, "run_times": {"this_property": ["HSE06 single point with band energies (6 atoms, 147 k-points, bands at 11 k-points): 37 s on 16 vCPUs (AMD EPYC).", "r²SCAN single point with independent-particle optics, 2 runs (6 atoms, 300 k-points): 21 s (1 k-point for the optics, 10 empty bands) and 7.5 min (25 empty bands) on 4 vCPUs (AMD EPYC).", "Together these used 41 vCPU-minutes."]}}